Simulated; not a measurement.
{"formula": "CaTiVO5", "space_group": "C2/c", "property": "band gap", "method": {"name": "HSE06, without phonons or spin–orbit coupling", "program": "dft", "known_error": "In our tests on seven magnetic oxides of Ti or V, HSE06's gap was 0.9 to 2.2 eV wider than the measured one."}, "notes": ["The least direct gap is taken within one spin.", "HSE06 can hold up moments and open a false gap in a compound that is really a metal, as many with one d electron or a mixed valence are.", "Coordinates of k are in the reciprocal axes of the conventional cell.", "The remaining notes are on the crystal's structure and ground state.", "r²SCAN+U can choose the wrong magnetic order, or give one to a crystal that really has none.", "A U can give moments to a compound with one d electron that really has none, as it does the metal SrVO₃, and VO₂, whose ions really pair."], "caution": "The crystal's structure or ground state is in some doubt; see the notes after the results.", "values": {"band_gap_eV": 1.76, "gap_type": "indirect", "valence_top_at": "zone-boundary point k = (0, 1, 0)", "conduction_bottom_at": "Γ", "least_direct_gap_eV": 1.85, "least_direct_gap_at": "Γ", "sizes_of_the_largest_moments_within_atomic_spheres_μB": {"V": 0.71}}, "structure": {"cell": {"a": 6.591, "b": 9.026, "c": 7.164, "beta": 112.54}, "sites": [["Ca", "4e", 0, 0.3231, 0.25], ["Ti", "4a", 0, 0, 0], ["V", "4e", 0, 0.6766, 0.25], ["O", "4e", 0, 0.0673, 0.25], ["O", "8f", 0.0999, 0.2045, 0.6036], ["O", "8f", 0.1833, 0.449, 0.9229]], "relaxed_in": "r²SCAN+U (U = 1.4 eV on Ti and 1 eV on V)", "starting_structure": "a calculated one from the Alexandria database"}, "ground_state": {"method": "r²SCAN+U", "program": "dft", "energy_above_hull_meV_per_atom": 62, "band_gap_eV": 0.37, "magnetic_order": "ferromagnetic", "kind_of_order_is_decided_in_this_method": false}, "notes_on_the_results": {"notes": ["Both edges belong to the majority spin.", "The remaining notes are on the crystal's structure and ground state.", "The magnetic order is undecided, since the lowest states are too close to rank with confidence.", "The gap depends on the order: in r²SCAN+U and on the same k-points, another state, with opposed spins and no net moment, has a gap that is 0.40 eV wider."]}, "run_times": {"this_property": ["HSE06 single point with band energies (16 atoms, 45 k-points, bands at 5 k-points, spin-polarised): 36 s on 16 vCPUs (AMD EPYC)."]}}